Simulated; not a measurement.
{"formula": "Cd4ZnS5", "space_group": "R3m", "property": "point defect", "of": {"defect": "Al on Zn's site"}, "method": {"name": "HSE06 supercell at one k-point, with the atoms held where r²SCAN left them after a search in PBEsol, and corrected for its size", "program": "VASP 6.6.1, with our DFT code for the band gap and the permittivities, and pydefect 0.10.1 for the correction", "known_error": "Twenty donors' levels were 0.13 eV from measured ones on average, but the eight deeper than 0.1 eV were 0.3 off and the worst 1.2."}, "notes": ["Charges from +1 to −1 were calculated, in a supercell of 70 atoms whose images lie 10.8 Å apart. There, at one mean-value k-point, away from Γ, VASP relaxed eleven defect structures with PBEsol, and then, with r²SCAN, the best at each charge that the defect held. A relaxation stops, often at its first step in the second functional, once it is predicted to gain under 4 meV more in the first or 8 meV in the second, and that gain is counted. One that runs out of steps may have up to 50 meV left. The size correction (after Kumagai and Oba) uses a static permittivity of 8.9 to 9.4 by axis.", "Only the nearest neighbours are listed, so longer bonds may be left out.", "A shallow level's depth isn't the hybrid's own, since the model takes its mass and permittivity from the study in r²SCAN.", "The remaining notes are on the crystal's structure and ground state.", "The gap in r²SCAN is typically 20 to 30% too narrow, by our tests."], "caution": "Some of these results are doubtful; see the notes after them.", "values": {"host_band_gap_eV": 2.2, "stable_charges": [1, 0], "transition_levels": [{"charges": "+1/0", "above_valence_band_eV": 2.17, "below_conduction_band_eV": 0.03, "kind": "shallow donor"}]}, "structure": {"cell": {"a": 4.078, "c": 50.371}, "sites": [["Cd", "3a", 0, 0, 0], ["Cd", "3a", 0, 0, 0.1963], ["Cd", "3a", 0, 0, 0.4019], ["Cd", "3a", 0, 0, 0.5981], ["Zn", "3a", 0, 0, 0.7988], ["S", "3a", 0, 0, 0.0503], ["S", "3a", 0, 0, 0.2465], ["S", "3a", 0, 0, 0.4524], ["S", "3a", 0, 0, 0.6484], ["S", "3a", 0, 0, 0.8449]], "relaxed_in": "r²SCAN", "starting_structure": "a calculated one from the Alexandria database"}, "ground_state": {"method": "r²SCAN", "program": "our DFT code", "energy_above_hull_meV_per_atom": 24, "magnetic_order": "none"}, "notes_on_the_results": {"notes": ["VASP then ran HSE06 on two of the defect's structures and on the perfect cell, with the atoms held. Those are the states that were stable in r²SCAN or might become so, and the hybrid hasn't tested any other charge. The valence-band top is the perfect cell's highest level, moved by r²SCAN's step from its k-point to the true top, and the gap of 2.2 eV is HSE06's by our DFT code.", "As the Fermi level rises through the gap, the defect's charge goes from +1 to 0. (+1/0) is shallow: no deeper state of its electron was found, and a hydrogen-like model with a calculated band mass of 0.17 free-electron masses binds it by roughly 0.028 eV. No negative state was found to be stable in the gap.", "Counting from the valence-band top, the study from r²SCAN's energies, in the same gap, has (+1/0) shallow, about 0.028 eV from the conduction-band bottom by a hydrogen-like model.", "At a charge of +1, it has 4 S at 2.27 to 2.36 Å, where Zn had 4 S at 2.33 to 2.44 Å.", "In HSE06 some of the charge is in a band at a charge of 0, so that state is left out.", "At a charge of −1 the extra electrons spread widely from each of the search's usual starting structures that settled in PBEsol, whose conduction band lies too low. So four distorted starting structures were relaxed again at a k-point where that band lies 0.50 eV higher. The lowest structure that kept those electrons localised was relaxed in r²SCAN at the usual k-point, and kept them there too.", "These further numbers aren't settled. A state at a charge of 0 isn't counted, since some of the charge is in a band. If it is counted, then by HSE06's own states, at +1 and 0, (+1/0) lies 0.73 eV inside the conduction band. The energy of so spread an electron depends on the cell. At its one k-point, the perfect crystal's lowest empty level lies 1.04 eV above the conduction-band bottom, and the electron gains up to 0.08 eV by exchange with itself."]}, "run_times": {"this_property": ["Our DFT code, r²SCAN single point (10 atoms, 49 k-points): 5 s on 4 vCPUs (AMD EPYC 9R45).", "Our DFT code, HSE06 single point (10 atoms, 49 k-points): 45 s on 16 vCPUs (AMD EPYC).", "Our DFT code, r²SCAN single point with band energies (10 atoms, 100 k-points, bands at 4 k-points): 14 s on 4 vCPUs (Intel Xeon 6975P-C).", "Our DFT code, r²SCAN DFPT Γ-point phonons, permittivity and Born charges with their ground state (10 atoms, 100 k-points, further k-points of its own for the field's response): 55 s on 16 vCPUs (AMD EPYC).", "pydefect, finite-size charge corrections, 13 runs: 2 to 3 s each on 4 vCPUs, summing to 28 s.", "Its runs, timed or not, include those on the perfect crystal, and the semilocal search for the defect's structures."]}}